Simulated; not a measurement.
{"material": "amorphous SiO₂/largely crystalline HfO₂ with an oxide layer of Hg, at 10.9×10¹⁴ cations/cm²", "family": "thinner and thicker dipole layers between amorphous silica and largely crystalline hafnia", "design": {"dopant": "Hg", "codopant": null, "share": 50, "cations": 12}, "added_cations_1e14_per_cm2": {"Hg": 10.88}, "method": "Learned potentials made this structure. NEP89 quenched the two films, and PET-MAD relaxed them, and then, with every mass set to 25 u, melted the middle of the stack at 5000 K, held it at 3200 K for 4.5 ps, cooled it to 1400 K in 9 ps and then to 100 K, and relaxed it. r²SCAN at 500 eV (PAW, Γ point, dipole correction) then relaxed it for up to 12 steps, towards 0.12 eV/Å. Atoms tagged 0 stayed where the potentials put them, and those tagged 2 moved as one body. The undoped stacks' and crystalline oxides' values were calculated beforehand in the DFT code, with the same PAW files. A threshold shift is the vacuum step of a blank, which is the same stack with a layer of HfO₂, less this stack's. The blank's layer has as many cations as this one. What HSE06 adds to the blank is taken from a blank with eight. No cell was tested for whether bonds still join the silica to the hafnia.", "check_against_measurements": "At this dose the method failed its check. With La, Al and Y, mean shifts from the blank were 0.37 V off, where predicting no shift gives 0.29, though the three came out in the measured order. From the stack with no layer, which wasn't the check's zero, they were 0.20 V off. The measured values were interpolated or scaled from other doses, and the other elements and quantities are unchecked at this one. No measured shift was compared for Hg.", "limits": "There is no silicon channel, gate metal or fixed charge, and the layer was put at the interface by hand. The potentials have no explicit long-range electrostatics. PET-MAD's energies favour large dipoles more than r²SCAN's do, so it probably exaggerates differences between layers. The slab's free faces can set its gap. The melt's height is fixed by an assumed volume for each oxide, which the added thickness mostly repeats.", "note": "This is one small glass. Its step scatters from glass to glass by 0.6 to 1.2 V, depending on the layer, so only the mean of many is a prediction. A state's shares are as the DFT code divides it among the atoms, and another division would give other shares.", "zero_of_the_shifts": "The blank only adds HfO₂ to HfO₂, which should shift nothing, yet its vacuum step lies 0.41 ± 0.05 V from that of the stack with no layer, for an unknown cause. So the zero of these shifts is unsure by about that much, and those from the blank were mostly more negative than the measured ones.", "r2SCAN": {"vacuum_step_hafnia_less_silica_eV": -0.744, "slab_gap_eV": 1.808, "highest_filled_state_shares": {"O": 0.87, "Si": 0.0, "Hf": 0.03, "Hg": 0.1}, "lowest_empty_state_shares": {"O": 0.49, "Si": 0.01, "Hf": 0.05, "Hg": 0.45}, "threshold_shift_V": -0.693, "largest_force_left_eV_per_angstrom": 0.401, "dopants": {"Hg": {"effective_coordination_number": 2.69, "oxygen_bond_angstrom": 2.101, "share_of_its_oxygens_on_Si": 0.23, "share_of_its_oxygens_on_Hf": 0.73}}, "Si_O_Si_bridges": 45, "oxygens_on_one_Si": 6, "O_O_bonds": 0}, "structure_from_the_learned_potentials": {"cell_angstrom": [10.5, 10.5, 30.0], "elements": "O O O O Si O Si O O O O O Si O O Si Si Si O Si Si O O O Si O Si O O Si O O O Si O O O O O Si Si O O Si O O O O O Si Si O O O O O O Si Si O Si O O O Si Si O O Si O O Si O Hf Hf O O O O O O O O O O O O Hf O O Hf Hf O O O Hf Hf O O Hf O Hf Hf O Hf Hf Hf Hf O O Hf O Hf O O O O O O O O O O Hf O O O O Hf Hf Hf Hf O O O O Hf O Hf O O Hf O O O Hg Hg O O O O Hg O O Hg Hg O Hg Hg Hg O O O Hg Hg Hg Hg O", "tags": "010011110010000101000110111100010010000011101100100010111111000110101101212112222211122112221222111211121121112222121111211121222112122222212111111111111111111111111111", "positions_angstrom": [[7.958, 3.794, 7.531], [6.404, 8.763, 9.877], [5.118, 6.359, 5.231], [9.864, 5.05, 5.98], [2.926, 9.647, 9.507], [0.864, 2.848, 9.656], [3.605, 5.004, 10.426], [9.436, 0.519, 16.432], [9.252, 0.925, 7.682], [0.346, 1.408, 5.549], [4.334, 3.879, 11.404], [6.62, 9.999, 7.545], [1.799, 3.466, 8.493], [5.679, 4.941, 7.319], [5.818, 0.955, 5.372], [9.389, 7.772, 13.096], [1.825, 1.175, 6.227], [6.96, 8.7, 11.422], [1.164, 7.209, 6.438], [4.845, 2.131, 5.922], [5.746, 4.946, 5.687], [6.31, 3.51, 9.57], [6.296, 2.128, 11.752], [1.703, 10.051, 6.232], [0.725, 3.382, 12.761], [2.302, 5.845, 10.977], [6.413, 6.189, 10.794], [6.75, 4.839, 11.652], [5.318, 7.782, 7.56], [0.31, 5.913, 7.012], [3.46, 8.271, 5.886], [0.14, 4.59, 11.778], [8.858, 8.914, 8.711], [5.643, 9.071, 8.494], [3.19, 8.66, 10.752], [2.117, 8.838, 8.311], [7.311, 4.863, 5.222], [4.976, 3.59, 5.17], [1.847, 2.175, 7.515], [2.095, 8.552, 6.712], [9.13, 7.316, 9.296], [9.791, 9.028, 14.057], [7.796, 0.644, 10.006], [9.296, 1.217, 6.052], [8.55, 8.411, 11.767], [3.165, 4.072, 9.154], [4.357, 10.012, 8.812], [9.771, 6.56, 8.037], [7.716, 6.561, 9.814], [6.4, 3.652, 8.003], [5.002, 7.804, 5.96], [8.697, 2.614, 5.476], [0.364, 7.064, 12.7], [8.28, 0.032, 5.503], [10.311, 0.352, 9.98], [6.56, 10.102, 12.098], [2.301, 0.563, 10.047], [9.008, 0.05, 9.056], [7.4, 0.936, 11.59], [8.439, 6.739, 13.888], [6.719, 10.214, 5.907], [3.318, 1.574, 5.649], [5.481, 2.404, 7.432], [0.905, 1.916, 11.977], [0.948, 1.411, 10.43], [8.514, 4.124, 6.034], [10.237, 3.183, 14.032], [6.064, 8.851, 5.283], [5.914, 3.541, 11.131], [2.177, 3.946, 13.185], [1.253, 4.799, 7.744], [0.705, 6.071, 11.418], [6.321, 2.406, 23.006], [3.477, 5.936, 20.655], [7.786, 2.404, 24.399], [7.766, 1.595, 20.206], [4.848, 5.864, 19.089], [1.068, 5.906, 23.009], [1.068, 9.411, 23.006], [1.071, 2.409, 23.016], [9.044, 9.419, 22.808], [3.832, 7.66, 24.765], [5.226, 0.606, 21.093], [5.596, 0.648, 17.724], [0.588, 7.7, 16.533], [6.638, 4.152, 24.828], [3.795, 9.42, 22.809], [4.419, 2.321, 17.18], [9.527, 3.168, 18.496], [3.83, 4.158, 24.776], [5.208, 7.654, 23.299], [7.79, 5.903, 24.398], [4.916, 5.974, 10.102], [1.393, 7.659, 24.818], [9.046, 2.407, 22.816], [5.202, 0.656, 23.298], [1.573, 7.705, 18.278], [10.441, 7.805, 21.288], [5.271, 5.474, 15.802], [10.452, 0.659, 23.301], [5.275, 8.856, 18.897], [9.286, 6.201, 20.602], [0.947, 9.479, 20.695], [6.643, 7.654, 24.824], [6.462, 7.141, 19.402], [4.073, 9.375, 20.496], [7.79, 9.408, 24.395], [2.704, 2.328, 20.853], [3.948, 2.21, 19.364], [10.265, 0.575, 21.2], [2.54, 5.906, 24.395], [6.318, 9.406, 23.009], [2.539, 2.408, 24.403], [9.078, 4.158, 24.772], [6.017, 3.246, 18.237], [1.386, 0.656, 24.827], [2.502, 0.241, 21.054], [2.492, 7.793, 20.6], [7.916, 7.971, 20.516], [10.037, 4.266, 21.151], [9.077, 0.656, 24.773], [7.22, 7.322, 17.574], [2.448, 4.295, 21.004], [9.664, 2.456, 20.386], [6.635, 0.656, 24.824], [2.344, 5.826, 18.739], [3.828, 0.659, 24.772], [1.39, 4.16, 24.83], [10.455, 7.659, 23.296], [5.844, 2.481, 20.104], [4.3, 9.532, 17.14], [10.454, 4.156, 23.304], [5.045, 7.586, 21.152], [9.045, 5.909, 22.812], [9.082, 7.66, 24.765], [3.798, 5.904, 22.812], [2.539, 9.411, 24.393], [3.795, 2.411, 22.817], [5.202, 4.153, 23.303], [5.113, 2.41, 15.347], [6.319, 5.902, 23.013], [3.987, 5.656, 17.294], [1.085, 2.164, 19.69], [3.332, 7.578, 17.023], [6.189, 7.365, 11.923], [9.107, 7.56, 16.946], [0.798, 4.334, 18.432], [3.084, 0.744, 16.845], [10.388, 6.528, 18.987], [5.799, 9.33, 15.82], [8.684, 1.239, 12.46], [5.905, 7.362, 15.357], [10.342, 6.906, 10.319], [0.225, 9.321, 18.867], [3.673, 3.141, 14.198], [7.748, 4.246, 17.134], [2.797, 9.418, 18.79], [3.426, 9.048, 12.681], [1.021, 0.626, 17.638], [9.129, 0.977, 14.417], [3.273, 9.222, 14.68], [3.134, 3.893, 17.056], [7.636, 5.53, 19.784], [8.955, 4.811, 14.796], [1.249, 9.019, 14.648], [7.872, 10.013, 20.613], [7.512, 0.522, 17.101], [5.211, 4.001, 21.178]]}, "structure_after_r2SCAN": {"cell_angstrom": [10.5, 10.5, 30.0], "elements": "O O O O Si O Si O O O O O Si O O Si Si Si O Si Si O O O Si O Si O O Si O O O Si O O O O O Si Si O O Si O O O O O Si Si O O O O O O Si Si O Si O O O Si Si O O Si O O Si O Hf Hf O O O O O O O O O O O O Hf O O Hf Hf O O O Hf Hf O O Hf O Hf Hf O Hf Hf Hf Hf O O Hf O Hf O O O O O O O O O O Hf O O O O Hf Hf Hf Hf O O O O Hf O Hf O O Hf O O O Hg Hg O O O O Hg O O Hg Hg O Hg Hg Hg O O O Hg Hg Hg Hg O", "tags": "010011110010000101000110111100010010000011101100100010111111000110101101212112222211122112221222111211121121112222121111211121222112122222212111111111111111111111111111", "positions_angstrom": [[7.958, 3.794, 7.531], [6.402, 8.757, 9.869], [5.118, 6.359, 5.231], [9.864, 5.05, 5.98], [2.93, 9.639, 9.494], [0.863, 2.84, 9.65], [3.642, 5.033, 10.371], [9.5, 0.544, 16.22], [9.252, 0.925, 7.682], [0.346, 1.408, 5.549], [4.345, 3.925, 11.374], [6.62, 9.999, 7.545], [1.799, 3.466, 8.493], [5.679, 4.941, 7.319], [5.818, 0.955, 5.372], [9.489, 7.904, 12.952], [1.825, 1.175, 6.227], [6.979, 8.714, 11.392], [1.164, 7.209, 6.438], [4.845, 2.131, 5.922], [5.746, 4.946, 5.687], [6.331, 3.537, 9.569], [6.222, 2.111, 11.698], [1.703, 10.051, 6.232], [0.767, 3.392, 12.627], [2.349, 5.889, 10.912], [6.448, 6.194, 10.784], [6.772, 4.839, 11.653], [5.318, 7.782, 7.56], [0.31, 5.913, 7.012], [3.46, 8.271, 5.886], [0.189, 4.636, 11.669], [8.858, 8.914, 8.711], [5.643, 9.071, 8.494], [3.194, 8.643, 10.735], [2.117, 8.838, 8.311], [7.311, 4.863, 5.222], [4.976, 3.59, 5.17], [1.847, 2.175, 7.515], [2.095, 8.552, 6.712], [9.139, 7.339, 9.277], [9.854, 9.185, 13.833], [7.765, 0.649, 9.957], [9.296, 1.217, 6.052], [8.591, 8.453, 11.653], [3.176, 4.073, 9.133], [4.357, 10.012, 8.812], [9.771, 6.56, 8.037], [7.751, 6.559, 9.814], [6.4, 3.652, 8.003], [5.002, 7.804, 5.96], [8.697, 2.614, 5.476], [0.415, 7.094, 12.631], [8.28, 0.032, 5.503], [10.291, 0.338, 9.978], [6.598, 10.11, 12.084], [2.293, 0.551, 10.031], [8.993, 0.05, 9.039], [7.362, 0.963, 11.526], [8.525, 6.872, 13.791], [6.719, 10.214, 5.907], [3.318, 1.574, 5.649], [5.481, 2.404, 7.432], [0.894, 1.892, 11.949], [0.939, 1.389, 10.397], [8.514, 4.124, 6.034], [10.187, 3.294, 13.87], [6.064, 8.851, 5.283], [5.914, 3.555, 11.116], [2.19, 3.916, 13.101], [1.253, 4.799, 7.744], [0.77, 6.129, 11.329], [6.352, 2.63, 22.572], [3.662, 6.05, 20.249], [7.817, 2.628, 23.964], [7.76, 1.818, 19.834], [5.104, 6.1, 18.737], [1.099, 6.13, 22.575], [1.1, 9.635, 22.572], [1.102, 2.634, 22.581], [9.075, 9.644, 22.374], [3.863, 7.884, 24.331], [5.266, 0.782, 20.671], [5.626, 0.737, 17.262], [0.822, 7.78, 16.153], [6.669, 4.376, 24.394], [3.826, 9.645, 22.375], [4.551, 2.491, 16.853], [9.424, 3.514, 18.043], [3.862, 4.382, 24.341], [5.239, 7.879, 22.865], [7.822, 6.127, 23.963], [4.961, 5.997, 10.073], [1.424, 7.883, 24.384], [9.078, 2.631, 22.382], [5.233, 0.881, 22.864], [1.852, 7.818, 17.89], [10.516, 7.979, 20.851], [6.233, 5.529, 16.03], [10.483, 0.883, 22.866], [5.32, 9.027, 18.444], [9.403, 6.385, 20.181], [0.943, 9.655, 20.298], [6.675, 7.878, 24.39], [6.592, 7.516, 19.075], [4.112, 9.568, 20.004], [7.822, 9.632, 23.96], [2.622, 2.524, 20.458], [3.929, 2.421, 19.026], [10.318, 0.825, 20.732], [2.572, 6.13, 23.96], [6.349, 9.63, 22.575], [2.57, 2.632, 23.969], [9.109, 4.382, 24.338], [6.07, 3.312, 18.001], [1.418, 0.88, 24.393], [2.527, 0.413, 20.484], [2.579, 8.012, 20.061], [7.987, 8.155, 20.322], [10.046, 4.447, 20.708], [9.109, 0.88, 24.339], [7.531, 8.136, 17.379], [2.469, 4.498, 20.557], [9.617, 2.668, 19.939], [6.666, 0.881, 24.39], [2.674, 5.957, 18.304], [3.86, 0.883, 24.337], [1.421, 4.384, 24.396], [10.487, 7.883, 22.862], [5.82, 2.674, 19.843], [4.359, 9.736, 16.574], [10.486, 4.38, 22.87], [5.118, 7.836, 20.727], [9.076, 6.133, 22.378], [9.114, 7.884, 24.331], [3.829, 6.128, 22.378], [2.57, 9.635, 23.959], [3.826, 2.635, 22.383], [5.234, 4.377, 22.869], [5.339, 2.511, 15.02], [6.35, 6.126, 22.579], [4.333, 5.846, 16.949], [1.04, 2.449, 19.159], [3.584, 7.652, 16.538], [6.25, 7.368, 11.922], [9.392, 7.95, 16.745], [0.987, 4.526, 18.061], [3.153, 1.048, 16.427], [10.655, 6.619, 18.632], [5.848, 9.394, 15.238], [8.647, 1.369, 12.354], [6.381, 7.471, 15.265], [10.392, 6.981, 10.273], [0.382, 9.452, 18.433], [3.782, 3.106, 13.967], [7.818, 4.564, 17.132], [2.944, 9.589, 18.159], [3.499, 9.224, 12.607], [1.221, 0.763, 17.354], [9.023, 1.042, 14.298], [3.288, 9.711, 14.532], [3.444, 4.166, 16.522], [7.799, 5.846, 19.186], [9.242, 5.041, 14.03], [1.276, 9.367, 14.507], [7.889, 10.227, 20.303], [7.573, 0.516, 16.858], [5.197, 4.337, 20.755]]}, "run_times": ["melt and quench of 2 cells with the learned potential PET-MAD, 64 runs (168 atoms): 2,185 to 7,542 s each on 4 vCPUs (AMD EPYC, Intel Xeon).", "r²SCAN relaxation, 117 runs (168 atoms): 182 to 1,627 s each on 16 vCPUs (AMD EPYC, Intel Xeon).", "HSE06 single point, 3 runs (168 atoms): 560 to 1,955 s each on 16 vCPUs (AMD EPYC, Intel Xeon)."]}